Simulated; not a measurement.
{"formula": "Y4CSe3", "space_group": "Cmmm", "property": "Bader charges", "method": {"name": "r²SCAN, with Bader's analysis of the density", "program": "our DFT code", "known_error": "In our tests on over 100 crystals, our DFT code's and VASP's mean charges of an element differed by 0.01 e in the median, and by about 0.3 e at most, in perchlorates, where our DFT code's match a calculation with all the electrons."}, "notes": ["Sites are numbered by element in the order of the structure's list, and are given only where an element's atoms differ by 0.05 e or more.", "A Bader charge is not an oxidation state: in a salt it's usually smaller, and in an alloy it also counts how the atoms share the space.", "Our own script averages the atoms' charges, and gives any maximum of the density on a bond between two like atoms of a non-metal or metalloid to those atoms.", "Electrons between the atoms, as in an electride, count as an atom's unless the density has a maximum there."], "values": {"mean_charges_e": {"Y": 1.76, "C": -2.43, "Se": -1.53}, "charges_of_unlike_sites_e": {"Y1": 1.78, "Y2": 1.73, "Se1": -1.46, "Se2": -1.57}, "mean_basin_volumes_Å3": {"Y": 15.5, "C": 22.7, "Se": 31.1}}, "structure": {"cell": {"a": 8.076, "b": 11.277, "c": 3.904}, "sites": [["Y", "4g", 0.2891, 0, 0], ["Y", "4j", 0, 0.2771, 0.5], ["C", "2c", 0.5, 0, 0.5], ["Se", "2d", 0, 0, 0.5], ["Se", "4e", 0.25, 0.25, 0]], "relaxed_in": "r²SCAN", "starting_structure": "a calculated one from the Alexandria database"}, "ground_state": {"method": "r²SCAN", "program": "our DFT code", "energy_above_hull_meV_per_atom": 12, "magnetic_order": "none"}, "run_times": {"this_property": ["Our DFT code, r²SCAN single point with Bader charges (8 atoms, 528 k-points): 16 s on 4 vCPUs (AMD EPYC)."]}}